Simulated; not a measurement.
{"formula": "Zn3BeSe4", "space_group": "I-42m", "property": "point defect", "of": {"defect": "Li on Be's site"}, "method": {"name": "r²SCAN supercell at one k-point, searched from several starting structures in PBEsol, corrected for its size, and set against HSE06's band edges", "program": "VASP 6.6.1, with our DFT code for the band edges and the permittivity, and pydefect 0.10.1 for the correction", "known_error": "Twenty-four acceptors' levels were 0.26 eV from measured ones on average, and mostly too deep; formation energies were 0.5 eV off for Schottky and Frenkel pairs, nearly all in halides, and a like calculation of neutral oxygen vacancies was 0.8 eV off."}, "notes": ["Charges from +1 to −1 were calculated, in a supercell of 48 atoms whose images lie 10.4 Å apart. There, at one mean-value k-point, away from Γ, VASP relaxed eight defect structures with PBEsol, and then, with r²SCAN, the best at each charge that the defect held. A relaxation stops, often at its first step in the second functional, once it is predicted to gain under 4 meV more in the first or 8 meV in the second, and that gain is counted. One that runs out of steps may have up to 50 meV left. The size correction (after Kumagai and Oba) uses a static permittivity of 9.0 to 9.1 by axis.", "The remaining notes are on the crystal's structure and ground state.", "The gap in r²SCAN is typically 20 to 30% too narrow, by our tests."], "caution": "Some of these results are doubtful; see the notes after them.", "structure": {"cell": {"a": 5.542, "c": 11.049}, "sites": [["Zn", "2a", 0, 0, 0], ["Zn", "4d", 0, 0.5, 0.25], ["Be", "2b", 0, 0, 0.5], ["Se", "8i", 0.2342, 0.2342, 0.3815]], "relaxed_in": "r²SCAN", "starting_structure": "a calculated one from the Alexandria database"}, "values": {"host_band_gap_eV": 2.98, "stable_charges": [0, -1], "transition_levels": [{"charges": "0/-1", "above_valence_band_eV": 0.19, "below_conduction_band_eV": 2.79, "kind": "probably a shallow acceptor"}], "formation_energy_with_fermi_level_at_valence_band_top_eV": {"0": 1.17, "-1": 1.36}, "formation_energy_with_fermi_level_in_mid_gap_eV": -0.13, "growth_for_these_energies": {"favours_the_defect": "most", "chemical_potentials_from_elements_at_0_K_eV": {"Li": -2.14, "Be": -1.88}, "in_equilibrium_with": ["the phases into which the crystal would decompose, in its place", "elemental Se", "solid BeSe from the Materials Project", "solid Li₂Se from the Materials Project"]}, "unpaired_electrons": {"0": 1, "-1": 0}}, "ground_state": {"method": "r²SCAN", "program": "our DFT code", "energy_above_hull_meV_per_atom": 10, "magnetic_order": "none"}, "notes_on_the_results": {"notes": ["Aligned by the mean electrostatic potential, HSE06's valence-band top lies 0.33 eV below r²SCAN's, and its conduction-band bottom 0.18 eV above r²SCAN's, whose gap is 2.47 eV with the supercell's settings. Unless it is said below, a deep level stays put while those edges move, so its depth changes by that edge's shift.", "At a charge of 0 the hole has a wide orbital made of the band's own states, so that hole's energy is counted from the valence-band top, and moves with it from r²SCAN to HSE06.", "At a charge of −1, it has 4 Se at 2.42 Å, where Be had 4 Se at 2.25 Å. At a charge of 0, with one unpaired electron, it has 4 Se at 2.41 to 2.45 Å, where Be had 4 Se at 2.25 Å.", "These energies put the crystal 10 meV per atom above its competing phases of other formulas, which is within the functional's error, so it is taken as level with them, which narrows the chemical potentials' range or fixes them.", "The following capture's numbers are only for information, and aren't settled, since a carrier has a wide orbital, which so small a cell confines. At a charge of 0 the defect can capture an electron from the conduction-band bottom, which frees 2.79 eV. The atoms then move, by 0.6 amu^½ Å in mass-weighted distance, and give 0.10 eV to phonons, so the emission peaks at 2.69 eV. Of that relaxation, 0.08 eV is the correction for the cell's size, mostly for the ions' polarisation beyond it. The motion and its forces are only those within the cell. They relax too little within the cell for the phonons' energy to be told from noise, but by a classical estimate the band is 0.17 eV wide at half its height at 300 K. As it came, that energy is 34 meV, for a Huang–Rhys factor of 2.8, which is only for information. The two states' parabolas cross 18.8 eV up, which is the classical barrier to capture without light. Any error in HSE06's gap passes into these energies.", "With the Fermi level less than 1.62 eV below the conduction-band bottom its energy is below zero, so it would form until it had pushed the Fermi level back.", "The level (0/−1) is probably shallow, since nearly all of its depth is the correction for the cell's size. Only the nearest neighbours are listed, so longer bonds may be left out. HSE06 often makes so wide a gap too narrow, by a few tenths of an eV or, in the widest, by over 2 eV, so levels may lie further from one edge or both than is given, and one just inside the true gap may be missed. The edges' error also passes into the formation energies of charged states, and of those with a shallow or localised carrier."]}, "run_times": {"this_property": ["Our DFT code, r²SCAN single point (8 atoms, 75 k-points): 7 s on 4 vCPUs (AMD EPYC).", "Our DFT code, HSE06 single point (8 atoms, 75 k-points): 23 s on 16 vCPUs (AMD EPYC).", "Our DFT code, r²SCAN single point with band energies (8 atoms, 147 k-points, bands at 4 k-points): 8 s on 4 vCPUs (AMD EPYC).", "Our DFT code, r²SCAN DFPT Γ-point phonons, permittivity and Born charges with their ground state (8 atoms, 5×5×5 k-mesh, further k-points of its own for the field's response): 26 s on 16 vCPUs (AMD EPYC).", "pydefect, finite-size charge corrections, 9 runs: 1 to 2 s each on 4 vCPUs (AMD EPYC), summing to 17 s.", "Its runs, timed or not, include those on the perfect crystal, and any on an element, but not those behind its hull of competing phases."]}}